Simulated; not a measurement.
{"formula": "Pb2BiSbO8", "space_group": "Cmmm", "property": "refractive index and optical absorption", "method": {"name": "r²SCAN by independent particles, moved to HSE06's gap, without excitons, local fields, phonons or spin–orbit coupling", "program": "dft", "known_error": "In our tests on 54 crystals with direct gaps over 1.2 eV, it missed the refractive index measured below the gap by 3% on average, while Abbe numbers were about a quarter too high, and absorption near the edge was often only half the measured."}, "notes": ["The onsets share the error of HSE06's gap. In our tests on 31 oxides and halides of Zn, Cd, Ga, In, Ge, Sn or Sb, HSE06's gap was nearly always narrower than the measured one, by 0.55 eV on average.", "Coordinates of k are in the reciprocal axes of the conventional cell."], "caution": "The crystal's structure or ground state is in some doubt; see the notes after the results.", "structure": {"cell": {"a": 6.985, "b": 7.07, "c": 6.834}, "sites": [["Pb", "4k", 0, 0, 0.2565], ["Bi", "2b", 0.5, 0, 0], ["Sb", "2c", 0.5, 0, 0.5], ["O", "4i", 0, 0.1833, 0], ["O", "4j", 0, 0.2093, 0.5], ["O", "8o", 0.3118, 0, 0.2822]], "relaxed_in": "r²SCAN", "starting_structure": "a calculated one from the Alexandria database"}, "values": {"refractive_index_at_long_wavelengths": 2.68, "electronic_permittivity": 7.23, "refractive_index_at_589_nm": 2.18, "refractive_index_at_589_nm_by_polarisation": {"along a": 2.38, "along b": 1.1, "along c": 3.06}, "birefringence_at_long_wavelengths": 0.631, "birefringence_at_589_nm": 1.958, "abbe_number": null, "onset_of_direct_absorption_at_1_per_μm_eV": 1.44, "onset_above_band_gap_eV": 0.5, "onset_of_direct_absorption_at_10_per_μm_eV": 1.47, "direct_absorption_at_589_nm_per_μm": 30, "efficiency_of_an_ideal_solar_cell_0.5_μm_thick_by_direct_absorption_percent": 18.3}, "ground_state": {"method": "r²SCAN", "program": "dft", "energy_above_hull_meV_per_atom": 56, "magnetic_order": "none"}, "notes_on_the_results": {"notes": ["Every transition is moved up by 0.58 eV, which makes the least direct gap 1.44 eV, as in HSE06. The band gap in HSE06 is 0.94 eV, and without phonons nothing is absorbed between the two.", "The transition across r²SCAN's least direct gap, at a point near k = (0, 0.57, 0.32), is allowed: its Kane energy 2|p|²/m is 1.05 eV, as a mean over polarisations (0.00 along a, 3.1 along b and 0.10 along c).", "The polarisations' onsets lie close together: their spread, from where one reaches 1 per μm to where all do, is 0.07 eV.", "Up to 8 eV, the mean ε₂, smoothed by 0.1 eV, has peaks of 8.2 at 1.7 eV, 4.7 at 4.7 eV and 5.4 at 6.4 eV.", "Light of 589 nm lies above the direct gap, so the index there is the real part of a complex one, which we haven't tested and which can change fast with the wavelength. The mean index doesn't rise from 656 nm to 486, where it is 2.61 and 1.80, so it has no Abbe number.", "The mean indices, the absorption, its onsets and the efficiency are from n and k averaged over the three principal polarisations, whose permittivities are the eigenvalues of the complex tensor. The electronic permittivity is the mean of those eigenvalues in the static limit, and so needn't be the mean index squared. At 589 nm the three polarisations have indices of 1.10, 2.38 and 3.06, and coefficients 4πk/λ of 50, 9.8 and 29 per μm. Where the polarisations differ much, a real film or powder can be far from their mean, depending on its grains' size and orientation. Strong transitions at lower photon energies push at least one polarisation's ε₁ near or below zero there. Local fields and those transitions' lifetimes would move and weaken that resonance, so the values at this wavelength are only rough.", "Sunlight (AM1.5G) offers 51.5 mA/cm² above the band gap of 0.94 eV, of which a film 500 nm thick on a mirror, with no reflection at its front, absorbs 31.2 by direct transitions. With only the radiative loss of a perfect absorber with that gap, a film's efficiency would be 18.3%. With so indirect a gap a real film also absorbs with a phonon's help, as silicon does, and could be far more efficient.", "The remaining notes are on the crystal's structure and ground state.", "In r²SCAN, a gap as narrow as this crystal's is often half the real one, or less."]}, "run_times": {"this_property": ["HSE06 single point with band energies (12 atoms, 108 k-points, bands at 5 k-points): 35 s on 16 vCPUs (Intel Xeon).", "r²SCAN single point with independent-particle optics (12 atoms, 192 k-points, 48-point k-mesh for the optics, 90 bands, k·p interpolation between the k-points): 59 s on 4 vCPUs (Intel Xeon).", "r²SCAN single point with independent-particle optics (12 atoms, 192 k-points, 1 k-point for the optics, 16 empty bands): 30 s on 4 vCPUs (Intel Xeon).", "Together these used 15 vCPU-minutes."]}}